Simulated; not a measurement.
{"formula": "HfTiIr6", "space_group": "P4/mmm", "property": "electric field gradients and quadrupole couplings", "method": {"name": "r²SCAN", "program": "dft", "known_error": "These runs use's own PAW data, which differ from the ground state's."}, "notes": ["The gradients are for atoms at rest. Vzz is the tensor's principal value of largest size. A coupling is the size of eQVzz/h, for the isotope's tabulated quadrupole moment Q (Stone, IAEA, INDC(NDS)-0833, 2021). A site's number counts its element's sites in the structure's order.", "Spin–orbit coupling is left out, which can move the gradients at and beside Hf and Ir. In our tests it moved some heavy elements' by next to nothing, and Bi's in Bi₂Se₃ by over half."], "caution": "Some of these results are doubtful; see the notes after them.", "values": {"sites": {"Hf": {"Vzz_1e21_V_per_m2": 0.53, "asymmetry": 0.0, "isotope": "177Hf", "quadrupole_coupling_size_MHz": 43.1, "highest_NQR_line_MHz": 9.24}, "Ti": {"Vzz_1e21_V_per_m2": -0.02}, "Ir1": {"Vzz_1e21_V_per_m2": -3.36, "asymmetry": 0.7, "Vzz_axis": "along c", "isotope": "191Ir", "quadrupole_coupling_size_MHz": 66.2, "highest_NQR_line_MHz": 35.7}, "Ir2": {"Vzz_1e21_V_per_m2": -3.68, "asymmetry": 0.02, "Vzz_axis": "at right angles to c", "isotope": "191Ir", "quadrupole_coupling_size_MHz": 72.7, "highest_NQR_line_MHz": 36.3}}}, "structure": {"cell": {"a": 5.521, "c": 3.886}, "sites": [["Hf", "1a", 0, 0, 0], ["Ti", "1c", 0.5, 0.5, 0], ["Ir", "2f", 0, 0.5, 0], ["Ir", "4k", 0.2563, 0.2563, 0.5]], "relaxed_in": "r²SCAN", "starting_structure": "a calculated one from the Alexandria database"}, "ground_state": {"method": "r²SCAN", "program": "dft", "energy_above_hull_meV_per_atom": 8, "magnetic_order": "none"}, "notes_on_the_results": {"notes": ["At Ir2, a coarser mesh of k-points changes the gradient by 8%.", "By Löwdin's projections in the DFT code, Ir1's d orbitals hold 7.91 electrons, and dxy + dx²−y² − (dxz + dyz)/2 − dz² is +0.10, with z along the axis of Vzz; Ir2's d orbitals hold 7.91 electrons, and dxy + dx²−y² − (dxz + dyz)/2 − dz² is +0.10, with z along the axis of Vzz. These counts move charge from anions to cations, so they compare only between sites with like neighbours, and to about 0.03 electron. A positive imbalance makes Vzz more positive, but uneven p orbitals, which aren't counted, often outweigh it.", "The gradient at Ir1 and Ir2 is less sure than the known error says.", "At Hf and Ti, a coarser mesh of k-points may change the gradient by up to a quarter, or by 0.04 × 10²¹ V/m² where it is small.", "At Ti the asymmetry comes out as 0.00, and 49Ti's coupling and highest NQR line as 0.092 and 0.02 MHz. Only Vzz is given as a value, and it shows only that the gradient is near zero, since in a metal so small a one may be mostly the k-mesh's noise."]}, "run_times": {"this_property": ["r²SCAN single point with electric field gradients (8 atoms, 3,328 k-points): 3.0 min on 4 vCPUs (Intel Xeon).", "r²SCAN single point with electric field gradients on a coarser k-mesh as a check (8 atoms, 1,568 k-points): 40 s on 4 vCPUs (Intel Xeon).", "r²SCAN single point (8 atoms, 784 k-points): 38 s on 4 vCPUs (Intel Xeon).", "Together these used 17 vCPU-minutes."]}}